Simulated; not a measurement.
{"formula": "Ag2GaAlTe4", "space_group": "I-4", "property": "vacancy", "of": {"defect": "Ga vacancy", "charge": 0}, "method": {"name": "r²SCAN+rVV10 supercell, relaxed in a fixed cell", "program": "dft", "known_error": "In 25 pure metals the vacancy's energy was 0.3 eV from the measured one on average and up to 1.1 eV off, and five vacancies other than O's in compounds with a gap were 0.2 to 1.1 eV too low; no alloy or metallic compound was checked, and of magnetic compounds only two oxides, whose O vacancies were 0.3 and 0.9 eV too high."}, "notes": ["It is in a supercell of 64 atoms that repeats every 12.7 Å.", "In the compound the chemical potential of Ga is at most its element's, and wherever it is lower, the vacancy costs less by as much.", "This functional tends to spread holes that may really be localised, with a distortion and a deep level, and no starting structure was made to localise a single one.", "Only the neutral defect was calculated, though in a crystal with a gap a charged one may cost less.", "The values leave out spin–orbit coupling.", "The remaining notes are on the crystal's structure and ground state.", "r²SCAN+rVV10 puts Cu's and Ag's filled d levels too high, so such a compound's gap is typically 0.6 to 1.1 eV too narrow, and can close.", "With spin–orbit coupling a gap in r²SCAN+rVV10 is usually too narrow, so it needn't be nearer the real one than the gap without."], "values": {"formation_energy_with_its_atom_put_in_its_element_eV": 2.79, "the_same_with_no_atom_moved_eV": 3.25, "element_as": "α-Ga (space group Cmce)", "change_of_net_moment_muB": null}, "structure": {"cell": {"a": 6.339, "c": 12.021}, "sites": [["Ag", "2a", 0, 0, 0], ["Ag", "2c", 0, 0.5, 0.25], ["Ga", "2b", 0, 0, 0.5], ["Al", "2d", 0, 0.5, 0.75], ["Te", "8g", 0.2305, 0.25, 0.6254]], "relaxed_in": "r²SCAN+rVV10", "starting_structure": "a calculated one from the Open Quantum Materials Database"}, "ground_state": {"method": "r²SCAN+rVV10", "program": "dft", "energy_above_hull_meV_per_atom": 1, "magnetic_order": "none"}, "notes_on_the_results": {"notes": ["Relaxing moves the nearest atoms: 4 Te by 0.27 Å inwards.", "It has no moment in this cell, where both spins share an odd number of electrons equally, though a lone vacancy would have at least one unpaired. The crystal's gap in r²SCAN+rVV10 is 1.19 eV, and the vacancy leaves 3.0 holes in the valence band or near it.", "A learned potential (PET-OMat) gave DFT its first guess, and found no other low minimum by pushing the atoms around this vacancy. Three further starting structures for DFT had a new bond between two of the vacancy's anions, or one anion moved into the empty site. Those gave no clearly lower form. Also relaxed: the same site from a starting structure with bonded anions, 0.12 eV higher (its largest move is Te's 0.71 Å and its shortest new contact is Te–Te at 2.91 Å). A hybrid might put the form with bonded anions lowest, since a functional without exact exchange favours holes that are spread out. HSE with 34.5% exact exchange and spin–orbit coupling puts the Te–Te pair of CdTe's Cd vacancy 0.52 eV under the tetrahedral form (Kavanagh et al., arXiv:2103.00984)."]}, "run_times": {"this_property": ["The learned potential PET-OMat, relaxations of a supercell with a vacancy (63 atoms, 1 defect position): 33 s on 16 vCPUs (AMD EPYC).", "r²SCAN+rVV10 relaxation in a fixed cell, 5 runs (9 k-points): from 43 s (64 atoms, 4 steps) to 3.6 min (63 atoms, 16 steps) on 16 vCPUs (AMD EPYC), summing to 9.5 min.", "r²SCAN+rVV10 single point, 11 runs (63 atoms): from 35 s (9 k-points) to 4.0 min (9 k-points, spin-polarised) on 16 vCPUs (AMD EPYC), summing to 21 min.", "r²SCAN+rVV10 single point, 2 runs (8 atoms): 11 s (72 k-points) and 15 s (128 k-points) on 4 vCPUs (AMD EPYC).", "Together these used 8.3 vCPU-hours.", "Its runs, timed or not, include those on the perfect crystal, but not any shared ones behind its element's energy."]}}